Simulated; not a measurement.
{"formula": "CeOs4P12", "space_group": "Im-3", "property": "relaxed structure and ground state", "method": {"name": "r²SCAN0", "program": "dft", "in_general": "The crystal is relaxed with density functional theory in a plane-wave PAW code, using r²SCAN0, a hybrid of r²SCAN with a quarter of exact exchange, with spin. DFT starts from a learned potential's guess (PET-MAD or PET-OMat) where that lies near the starting structure, and from the starting structure too where the guess goes far. A few collinear magnetic orders are tried wherever a moment survives, and the relaxation keeps the starting symmetry unless such an order lowers it. All this is at 0 K, for perfectly ordered crystals, without zero-point energy, spin–orbit coupling, a Hubbard U or long-range dispersion forces. Here r²SCAN relaxes each crystal first and searches its magnetic orders. r²SCAN0 then relaxes it again on a coarser k-mesh, and its energy is corrected to the usual mesh by the change that r²SCAN shows between the two. In HSE06, where we tested it, that leaves an error of about 2 meV per atom in an insulator, and up to 20 in a metal. Where both functionals give a crystal no moments and a gap of over 0.15 eV, and r²SCAN shows that the coarser mesh displaces its structure, that is corrected in the same way.", "caveats": ["Elemental Ce has several states of the f electrons in r²SCAN0, and we haven't checked that the lowest is found. So a formation energy is less sure than usual."]}, "notes": ["Ce's 4f electrons are in the valence. Functionals often place such levels poorly, and we haven't tested r²SCAN0 on them.", "r²SCAN0 began from r²SCAN's result, and ran on a coarser k-mesh. Its energy is corrected to the usual mesh by the change that r²SCAN shows between the two, which in a metal leaves it uncertain by 5 to 20 meV per atom.", "Elemental Ce has several states of the f electrons in r²SCAN0, and we haven't checked that the lowest is found. So a formation energy is less sure than usual."], "caution": "Some of these results are doubtful; see the notes after them.", "values": {"volume_Å3_per_atom": 15.3, "density_g_per_cm3": 8.13, "formation_energy_eV_per_atom": -0.811, "band_gap_eV": 0.0, "magnetic_order": "ferrimagnetic", "net_spin_moment_μB_per_formula_unit": 0.06, "largest_atomic_spin_moment_μB": 0.93}, "structure": {"cell": {"a": 8.042}, "sites": [["Ce", "2a", 0, 0, 0], ["Os", "8c", 0.25, 0.25, 0.25], ["P", "24g", 0, 0.1432, 0.3579]], "relaxed_in": "r²SCAN0", "starting_structure": "a calculated one from the Materials Project", "before_relaxation": {"space_group": "Im-3", "cell": {"a": 8.084}, "sites": [["Ce", "2a", 0, 0, 0], ["Os", "8c", 0.25, 0.25, 0.25], ["P", "24g", 0, 0.143, 0.3555]]}}, "notes_on_the_results": {"notes": ["Relaxed CeOs₄P₁₂: space group Im-3, 17 atoms in the primitive cell, 15.30 Å³ per atom, 8.13 g/cm³", "Neighbours: Ce has 12 P at 3.10 Å and 8 Os at 3.48 Å. Os has 6 P at 2.35 Å and 2 Ce at 3.48 Å [OsP₆ octahedron, angles 82 to 98°]. P has 2 P at 2.29 and 2.30 Å, 2 Os at 2.35 Å and 1 Ce at 3.10 Å.", "Formation energy: −0.811 eV per atom, from distorted fcc Ce (space group I4/mmm, ferromagnetic in the lowest state that our search found in r²SCAN0), hcp Os (space group P6_3/mmc) and black P (space group Cmce; measured enthalpies usually start from red P or else from white P, which lies higher).", "Magnetism: ferrimagnetic, with a net moment of 0.06 μB per formula unit (μ₀M = 0.003 T). The moments within atomic spheres, whose radii are about 0.4 of each atom's shortest bond and so grow with it, are Ce 0.93, Os −0.06 μB. They are largely cancelled by an opposed spin that is spread over the other atoms and between them. This order is the lowest that a search in r²SCAN found from four collinear starts. In r²SCAN itself, the best order with opposed spins lies 19.2 meV per Ce below parallel spins.", "r²SCAN had relaxed the crystal to 15.57 Å³ per atom.", "Band gap (r²SCAN0): none, so it is a metal. The run keeps the crystal's symmetry, so it would miss a gap that needs orbitals or charges to order."]}, "run_times": {"this_calculation": ["r²SCAN single point, 11 runs: from 8 s (17 atoms, 32 k-points) to 3.5 min (34 atoms, 16 k-points, spin-polarised) on 4 vCPUs (AMD EPYC), summing to 10 min.", "r²SCAN single point, 7 runs (spin-polarised): from 23 s (34 atoms, 108 k-points) to 8.1 min (34 atoms, 250 k-points) on 16 vCPUs, summing to 20 min.", "r²SCAN relaxation, 2 runs: 17 s (17 atoms, 5×5×5 k-mesh, 5 steps) and 51 s (34 atoms, 32 k-points, spin-polarised, 4 steps) on 16 vCPUs (AMD EPYC).", "r²SCAN0 single point, 3 runs: from 38 s (17 atoms, 32 k-points) to 16 min (34 atoms, 16 k-points, spin-polarised) on 16 vCPUs, summing to 32 min.", "PBEsol+U single point, 2 runs (34 atoms, 4 k-points, spin-polarised): 13 to 14 s each on 4 vCPUs (AMD EPYC).", "PBEsol+U search for the lowest filling of the orbitals (34 atoms, 4 k-points, spin-polarised, light settings): 25 s on 4 vCPUs (AMD EPYC).", "r²SCAN0 relaxation, 2 runs (5 steps): 2.5 min (17 atoms, 32 k-points) and 31 min (34 atoms, 16 k-points, spin-polarised) on 16 vCPUs.", "Together these used 24 vCPU-hours."]}}